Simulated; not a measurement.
{"material": "Ni₃Ge on α-Ga₂O₃(0001)", "family": "contacts to zinc oxide and gallium oxide", "design": {"semiconductor": "alpha-Ga2O3", "face": "(0001)", "contact": "Ni3Ge"}, "name": "Ni₃Ge on α-Ga₂O₃(0001)", "semiconductor": "alpha-Ga2O3", "semiconductor_face": "(0001)", "contact": "Ni3Ge", "contact_structure": "Cu₃Au type", "contact_space_group": "Pm-3m", "spin": "none, so any magnetic order is left out", "terminating_element": null, "segregated_element": null, "method": "Periodic cells of alternating semiconductor and contact, each with two interfaces and its own orientation of the contact, which takes the strain. The learned potential PET-MAD chose each cell's endings and arrangement. Our DFT code then relaxed all but the semiconductor's middle in r²SCAN (PAW, 480 eV). A barrier joins r²SCAN's Fermi level to the bulk's HSE06 band edges through the electrostatic potential in that middle, with spin–orbit coupling in the valence edge. It and the interface energy are means of the cell's two interfaces. The interface energy is against the bulk semiconductor and the strained contact, whose strain energy is the learned potential's, at the chemical potentials given, which are in the middle of any range that is left free, and against the pure element for any added atoms. That with no reservoir has each cell at the potentials that favour it least, of those that the two crystals allow. A relaxation has settled once its forces are under 0.12 eV/Å and the next step promises under 0.03 eV, or once they are under 0.35 eV/Å and two steps have gained under 0.03 eV.", "check_against_measurements": {"summary": "This method failed its comparison with measurements on such contacts. Against published electron barriers of 28 contacts on ZnO and β-Ga₂O₃, it was 0.57 eV off (root mean square), and 0.28 eV too low on average. The difference between two contacts was 0.75 eV off, which is worse than the 0.25 eV of predicting none, as it makes barriers vary with the metal far more than measured ones do. Compounds and interface energies are unchecked. That comparison came before the search was made to favour stoichiometric faces, and a rerun of most of its cases was still worse than predicting none. The calculated gaps of ZnO and β-Ga₂O₃ are only 2.50 and 4.19 eV, against a measured 3.35 (as quoted in Allen's thesis, University of Canterbury, 2008) and 4.88 (as quoted by Mock et al., Physical Review B 96, 245205, 2017), so hole barriers are probably too low. So these values are this method's, and aren't known to be a real contact's.", "properties": {}}, "notes": ["every interface is clean and at 0 K; the search lets the outer 3 to 4 Å of each crystal mix, which for a reactive metal can take up most or all of the contact, as that may be only 11 Å thick", "the search is short and can miss the lowest arrangement, and the barriers have no image lowering or band bending", "the k-mesh is shifted to leave out the zone's centre, so states at a band's very edge aren't sampled; a negative barrier means that the Fermi level lies in the band, and its size is rough", "VASP supplied the band edges' small steps from the k-mesh to the true extrema, and the spin–orbit shift", "in choosing the cells, any more or less O than a stoichiometric face has was priced at whichever end of the semiconductor's range of chemical potentials favours it least"], "caution": "Some of these results are doubtful; see the notes after them.", "electron_barrier_eV": 0.37, "hole_barrier_eV": 4.26, "hse06_band_gap_eV": 4.62, "interface_energy_J_per_m2": 1.43, "interface_energy_with_no_reservoir_J_per_m2": 1.75, "values_are": "means over the cells", "cells_without_a_result": 0, "barrier_standard_error_eV": 0.64, "barrier_standard_error_is": "from the difference between a cell's two interfaces", "chemical_potentials_against_the_elements_eV": {"Ga": -2.59, "O": -1.72, "Ni": -0.16, "Ge": -0.49}, "cells": [{"contact_face": "(111)", "contact_strains_percent": [-0.2, -0.2], "area_angstrom2": 43.0, "formula": "Ga40Ge18Ni42O60", "electron_barrier_eV": 0.02, "hole_barrier_eV": 4.61, "interface_energy_J_per_m2": 1.4, "k_mesh": [6, 4, 1], "largest_force_eV_per_angstrom": 0.025, "relaxation_settled": true, "thickest_mixed_layer_angstrom": 0.0, "contact_atoms": 60, "contact_atoms_over_3.6_angstrom_from_the_semiconductors": 44, "structure_from_the_learned_potential": {"lattice_angstrom": [[4.984, 0.0, 0.0], [0.0, 8.633, 0.0], [-2.49, -1.448, 38.926]], "species": ["Ge", "Ge", "Ni", "Ni", "Ni", "Ni", "Ni", "Ni", "Ge", "Ge", "Ni", "Ni", "Ni", "Ni", "Ni", "Ni", "Ge", "Ge", "Ga", "Ga", "O", "O", "O", "O", "O", "O", "Ga", "Ga", "Ga", "Ga", "O", "O", "O", "O", "O", "O", "Ga", "Ga", "Ga", "Ga", "O", "O", "O", "O", "O", "O", "Ga", "Ga", "Ga", "Ga", "O", "O", "O", "O", "O", "O", "Ga", "Ga", "Ga", "Ga", "O", "O", "O", "O", "O", "O", "Ga", "Ga", "Ga", "Ga", "O", "O", "O", "O", "O", "O", "Ga", "Ga", "Ga", "Ga", "O", "O", "O", "O", "O", "O", "Ga", "Ga", "Ga", "Ga", "O", "O", "O", "O", "O", "O", "Ga", "Ga", "Ga", "Ga", "O", "O", "O", "O", "O", "O", "Ga", "Ga", "Ga", "Ga", "O", "O", "O", "O", "O", "O", "Ga", "Ga", "Ge", "Ge", "Ni", "Ni", "Ni", "Ni", "Ni", "Ni", "Ge", "Ge", "Ni", "Ni", "Ni", "Ni", "Ni", "Ni", "Ge", "Ge", "Ni", "Ni", "Ni", "Ni", "Ni", "Ni", "Ge", "Ge", "Ni", "Ni", "Ni", "Ni", "Ni", "Ni", "Ge", "Ge", "Ni", "Ni", "Ni", "Ni", "Ni", "Ni", "Ge", "Ge"], "cartesian_positions_angstrom": [[0.001, 2.882, -14.248], [2.493, 7.198, -14.248], [2.471, 2.871, -14.26], [3.738, 0.746, -14.261], [4.963, 7.188, -14.26], [1.246, 5.063, -14.261], [3.756, 5.028, -14.26], [1.264, 0.711, -14.26], [2.493, 4.321, -12.331], [0.001, 0.005, -12.331], [0.064, 4.314, -12.124], [1.218, 6.536, -12.124], [2.556, 8.631, -12.124], [3.711, 2.22, -12.124], [1.211, 2.108, -12.121], [3.703, 6.424, -12.121], [4.988, 5.754, -10.296], [2.496, 1.437, -10.296], [2.495, 7.193, -10.074], [4.987, 2.877, -10.074], [1.516, 5.76, -9.036], [1.745, 0.126, -9.033], [4.008, 1.444, -9.036], [4.237, 4.443, -9.032], [1.735, 2.742, -9.031], [4.227, 7.058, -9.031], [4.986, 8.632, -8.164], [2.494, 4.316, -8.164], [2.492, 1.438, -7.478], [-0.0, 5.755, -7.478], [0.74, 1.314, -6.776], [3.262, 3.018, -6.778], [0.77, 7.335, -6.778], [0.985, 4.299, -6.778], [3.477, 8.616, -6.777], [3.232, 5.631, -6.776], [0.0, 2.878, -5.895], [2.492, 7.194, -5.894], [4.984, -0.0, -5.297], [2.492, 4.316, -5.297], [1.742, 8.511, -4.526], [4.219, 1.569, -4.526], [1.517, 2.868, -4.526], [4.234, 4.194, -4.526], [1.727, 5.886, -4.526], [4.009, 7.185, -4.526], [2.492, 1.439, -3.657], [0.0, 5.755, -3.657], [0.0, 2.878, -3.064], [2.492, 7.194, -3.064], [0.757, 4.445, -2.24], [3.249, 2.75, -2.24], [0.979, 1.439, -2.24], [3.249, 0.128, -2.24], [0.757, 7.066, -2.24], [3.471, 5.755, -2.24], [2.492, 4.316, -1.417], [0.0, 0.0, -1.417], [2.492, 1.439, -0.823], [0.0, 5.755, -0.823], [4.228, 1.311, 0.0], [1.736, 3.006, 0.0], [4.005, 4.316, 0.0], [1.736, 5.627, 0.0], [4.228, 7.322, 0.0], [1.513, 8.633, 0.0], [0.0, 2.878, 0.823], [2.492, 7.194, 0.823], [2.492, 4.316, 1.417], [4.984, 8.633, 1.417], [3.249, 5.884, 2.24], [0.757, 4.188, 2.24], [3.471, 2.878, 2.24], [0.757, 1.567, 2.24], [3.249, 8.505, 2.24], [0.979, 7.194, 2.24], [0.0, 5.755, 3.064], [2.492, 1.439, 3.064], [0.0, 2.878, 3.657], [2.492, 7.194, 3.657], [1.729, 2.748, 4.518], [4.233, 4.44, 4.518], [1.516, 5.762, 4.518], [4.221, 7.064, 4.518], [1.74, 0.124, 4.518], [4.008, 1.446, 4.518], [2.492, 4.317, 5.292], [4.984, 8.633, 5.292], [0.001, 5.756, 5.889], [2.492, 1.439, 5.889], [0.976, 4.328, 6.771], [3.242, 2.998, 6.772], [3.469, 0.012, 6.772], [0.75, 7.315, 6.772], [0.769, 1.308, 6.773], [3.261, 5.625, 6.773], [0.001, 2.878, 7.533], [2.493, 7.194, 7.533], [4.986, 8.633, 8.129], [2.493, 4.317, 8.129], [4.216, 4.174, 9.023], [4.248, 1.563, 9.024], [1.51, 2.896, 9.024], [1.756, 5.88, 9.024], [1.725, 8.49, 9.023], [4.002, 7.213, 9.024], [2.493, 1.439, 9.709], [0.001, 5.756, 9.709], [0.002, 2.877, 10.402], [2.494, 7.194, 10.402], [0.983, 1.432, 11.278], [3.475, 5.749, 11.278], [0.754, 7.066, 11.281], [3.257, 0.129, 11.28], [0.764, 4.445, 11.28], [3.247, 2.75, 11.281], [2.492, 4.315, 12.302], [4.985, 8.632, 12.302], [4.986, 5.752, 12.53], [2.494, 1.436, 12.53], [2.432, 2.882, 14.361], [1.283, 5.085, 14.361], [4.924, 7.198, 14.361], [3.775, 0.768, 14.361], [3.766, 4.979, 14.361], [1.274, 0.662, 14.361], [2.494, 7.193, 14.57], [4.986, 2.876, 14.57], [3.738, 6.448, 16.498], [1.246, 2.132, 16.498], [3.719, 2.168, 16.498], [1.226, 6.484, 16.498], [0.022, 4.325, 16.498], [2.514, 0.008, 16.498], [2.494, 4.315, 16.487], [4.986, 8.631, 16.487], [1.25, 3.588, 18.536], [3.742, 7.904, 18.536], [2.487, 5.752, 18.537], [4.979, 1.436, 18.537], [3.743, 3.6, 18.536], [1.251, 7.916, 18.536], [0.002, 5.753, 18.563], [2.494, 1.436, 18.563], [3.739, 5.032, 20.582], [1.247, 0.716, 20.582], [4.986, 7.19, 20.582], [2.494, 2.874, 20.582], [1.248, 5.032, 20.582], [3.74, 0.715, 20.582], [2.494, 7.191, 20.583], [0.002, 2.874, 20.583], [1.244, 6.476, 22.627], [3.736, 2.16, 22.627], [2.501, 8.628, 22.627], [4.993, 4.312, 22.627], [3.736, 6.464, 22.627], [1.244, 2.147, 22.627], [0.002, 8.629, 22.602], [2.495, 4.313, 22.602]]}, "structure_relaxed_in_r2scan": {"lattice_angstrom": [[4.984, 0.0, 0.0], [0.0, 8.633, 0.0], [-2.49, -1.437, 38.933]], "species": ["Ge", "Ge", "Ni", "Ni", "Ni", "Ni", "Ni", "Ni", "Ge", "Ge", "Ni", "Ni", "Ni", "Ni", "Ni", "Ni", "Ge", "Ge", "Ga", "Ga", "O", "O", "O", "O", "O", "O", "Ga", "Ga", "Ga", "Ga", "O", "O", "O", "O", "O", "O", "Ga", "Ga", "Ga", "Ga", "O", "O", "O", "O", "O", "O", "Ga", "Ga", "Ga", "Ga", "O", "O", "O", "O", "O", "O", "Ga", "Ga", "Ga", "Ga", "O", "O", "O", "O", "O", "O", "Ga", "Ga", "Ga", "Ga", "O", "O", "O", "O", "O", "O", "Ga", "Ga", "Ga", "Ga", "O", "O", "O", "O", "O", "O", "Ga", "Ga", "Ga", "Ga", "O", "O", "O", "O", "O", "O", "Ga", "Ga", "Ga", "Ga", "O", "O", "O", "O", "O", "O", "Ga", "Ga", "Ga", "Ga", "O", "O", "O", "O", "O", "O", "Ga", "Ga", "Ge", "Ge", "Ni", "Ni", "Ni", "Ni", "Ni", "Ni", "Ge", "Ge", "Ni", "Ni", "Ni", "Ni", "Ni", "Ni", "Ge", "Ge", "Ni", "Ni", "Ni", "Ni", "Ni", "Ni", "Ge", "Ge", "Ni", "Ni", "Ni", "Ni", "Ni", "Ni", "Ge", "Ge", "Ni", "Ni", "Ni", "Ni", "Ni", "Ni", "Ge", "Ge"], "cartesian_positions_angstrom": [[0.0, 2.877, -14.241], [2.492, 7.194, -14.241], [2.46, 2.862, -14.268], [3.74, 0.756, -14.265], [4.952, 7.179, -14.268], [1.247, 5.073, -14.265], [3.77, 5.016, -14.265], [1.277, 0.699, -14.265], [2.493, 4.316, -12.354], [0.001, -0.0, -12.354], [0.075, 4.32, -12.115], [1.206, 6.538, -12.118], [2.567, 8.636, -12.115], [3.699, 2.221, -12.118], [1.213, 2.092, -12.118], [3.705, 6.409, -12.118], [4.986, 5.756, -10.292], [2.494, 1.44, -10.292], [2.493, 7.195, -10.098], [4.986, 2.878, -10.098], [1.511, 5.763, -8.968], [1.742, 0.128, -8.969], [4.003, 1.447, -8.968], [4.234, 4.444, -8.969], [1.731, 2.744, -8.969], [4.223, 7.061, -8.969], [4.984, 8.633, -8.158], [2.492, 4.317, -8.157], [2.492, 1.439, -7.502], [-0.001, 5.756, -7.502], [0.751, 1.308, -6.719], [3.25, 3.011, -6.719], [0.757, 7.328, -6.719], [0.983, 4.315, -6.718], [3.475, 8.63, -6.718], [3.243, 5.626, -6.719], [0.0, 2.878, -5.901], [2.492, 7.195, -5.9], [4.984, 0.0, -5.303], [2.492, 4.316, -5.304], [1.735, 8.506, -4.48], [4.227, 1.568, -4.48], [1.514, 2.877, -4.48], [4.228, 4.189, -4.48], [1.735, 5.884, -4.48], [4.006, 7.194, -4.48], [2.492, 1.439, -3.657], [0.0, 5.755, -3.657], [0.0, 2.878, -3.064], [2.492, 7.194, -3.064], [0.757, 4.445, -2.24], [3.249, 2.75, -2.24], [0.979, 1.439, -2.24], [3.249, 0.128, -2.24], [0.757, 7.066, -2.24], [3.471, 5.755, -2.24], [2.492, 4.316, -1.417], [0.0, 0.0, -1.417], [2.492, 1.439, -0.823], [0.0, 5.755, -0.823], [4.228, 1.311, 0.0], [1.736, 3.006, 0.0], [4.005, 4.316, 0.0], [1.736, 5.627, 0.0], [4.228, 7.322, 0.0], [1.513, 8.633, 0.0], [0.0, 2.878, 0.823], [2.492, 7.194, 0.823], [2.492, 4.316, 1.417], [4.984, 8.633, 1.417], [3.249, 5.884, 2.24], [0.757, 4.188, 2.24], [3.471, 2.878, 2.24], [0.757, 1.567, 2.24], [3.249, 8.505, 2.24], [0.979, 7.194, 2.24], [0.0, 5.755, 3.064], [2.492, 1.439, 3.064], [0.0, 2.878, 3.657], [2.492, 7.194, 3.657], [1.736, 2.75, 4.481], [4.228, 4.444, 4.48], [1.514, 5.755, 4.481], [4.228, 7.066, 4.48], [1.735, 0.128, 4.48], [4.006, 1.439, 4.481], [2.492, 4.316, 5.307], [4.984, 8.633, 5.307], [-0.0, 5.755, 5.895], [2.492, 1.438, 5.895], [0.979, 4.317, 6.721], [3.247, 3.004, 6.722], [3.471, 0.001, 6.722], [0.755, 7.321, 6.722], [0.757, 1.311, 6.722], [3.25, 5.627, 6.722], [-0.0, 2.878, 7.545], [2.492, 7.194, 7.545], [4.985, 8.633, 8.143], [2.492, 4.316, 8.143], [4.226, 4.182, 8.962], [4.233, 1.568, 8.961], [1.51, 2.88, 8.96], [1.74, 5.885, 8.961], [1.735, 8.499, 8.961], [4.002, 7.197, 8.96], [2.493, 1.438, 9.744], [0.0, 5.755, 9.744], [0.001, 2.876, 10.399], [2.493, 7.193, 10.399], [0.982, 1.43, 11.211], [3.474, 5.746, 11.211], [0.75, 7.065, 11.211], [3.254, 0.133, 11.211], [0.761, 4.45, 11.211], [3.242, 2.749, 11.211], [2.492, 4.315, 12.341], [4.984, 8.631, 12.341], [4.984, 5.753, 12.535], [2.491, 1.437, 12.535], [2.418, 2.873, 14.358], [1.28, 5.101, 14.361], [4.91, 7.19, 14.358], [3.772, 0.784, 14.361], [3.779, 4.972, 14.361], [1.287, 0.655, 14.36], [2.492, 7.193, 14.597], [4.985, 2.876, 14.597], [3.738, 6.436, 16.508], [1.246, 2.12, 16.508], [3.708, 2.177, 16.508], [1.216, 6.493, 16.508], [0.034, 4.33, 16.511], [2.526, 0.014, 16.511], [2.493, 4.315, 16.484], [4.985, 8.632, 16.484], [1.256, 3.583, 18.535], [3.748, 7.9, 18.535], [2.479, 5.752, 18.534], [4.972, 1.436, 18.534], [3.746, 3.608, 18.535], [1.254, 7.925, 18.535], [0.002, 5.754, 18.584], [2.494, 1.438, 18.584], [3.74, 5.036, 20.588], [1.248, 0.719, 20.588], [4.986, 7.194, 20.588], [2.494, 2.877, 20.588], [1.248, 5.036, 20.588], [3.74, 0.719, 20.588], [2.494, 7.194, 20.588], [0.002, 2.877, 20.588], [1.24, 6.488, 22.641], [3.732, 2.171, 22.641], [2.508, 8.635, 22.642], [5.0, 4.319, 22.642], [3.734, 6.463, 22.642], [1.242, 2.146, 22.642], [0.002, 8.634, 22.592], [2.494, 4.317, 22.592]]}}, {"contact_face": "(111)", "contact_strains_percent": [-0.2, -0.2], "area_angstrom2": 43.0, "formula": "Ga44Ge17Ni42O66", "electron_barrier_eV": 0.71, "hole_barrier_eV": 3.91, "interface_energy_J_per_m2": 1.46, "rough_electron_barriers_at_the_semiconductors_upper_and_lower_faces_from_the_field_in_its_middle_eV": [-0.56, 1.99], "k_mesh": [6, 4, 1], "largest_force_eV_per_angstrom": 0.083, "relaxation_settled": true, "thickest_mixed_layer_angstrom": 0.0, "contact_atoms": 59, "contact_atoms_over_3.6_angstrom_from_the_semiconductors": 42, "structure_from_the_learned_potential": {"lattice_angstrom": [[4.984, 0.0, 0.0], [0.0, 8.633, 0.0], [0.018, -2.848, 41.003]], "species": ["Ge", "Ni", "Ni", "Ni", "Ni", "Ge", "Ni", "Ni", "Ge", "Ge", "Ni", "Ni", "Ni", "Ni", "Ni", "Ni", "Ge", "Ga", "Ga", "O", "O", "O", "O", "O", "O", "Ga", "Ga", "Ga", "Ga", "O", "O", "O", "O", "O", "O", "Ga", "Ga", "Ga", "Ga", "O", "O", "O", "O", "O", "O", "Ga", "Ga", "Ga", "Ga", "O", "O", "O", "O", "O", "O", "Ga", "Ga", "Ga", "Ga", "O", "O", "O", "O", "O", "O", "Ga", "Ga", "Ga", "Ga", "O", "O", "O", "O", "O", "O", "Ga", "Ga", "Ga", "Ga", "O", "O", "O", "O", "O", "O", "Ga", "Ga", "Ga", "Ga", "O", "O", "O", "O", "O", "O", "Ga", "Ga", "Ga", "Ga", "O", "O", "O", "O", "O", "O", "Ga", "Ga", "Ga", "Ga", "O", "O", "O", "O", "O", "O", "Ga", "Ga", "Ga", "Ga", "O", "O", "O", "O", "O", "O", "Ga", "Ga", "Ge", "Ge", "Ni", "Ni", "Ni", "Ni", "Ni", "Ni", "Ge", "Ge", "Ni", "Ni", "Ni", "Ni", "Ni", "Ni", "Ge", "Ge", "Ge", "Ge", "Ni", "Ni", "Ni", "Ni", "Ni", "Ni", "Ge", "Ge", "Ni", "Ni", "Ni", "Ni", "Ni", "Ni", "Ge", "Ge", "Ni", "Ni", "Ni", "Ni", "Ni", "Ni"], "cartesian_positions_angstrom": [[2.473, 7.167, -16.334], [4.976, 7.169, -16.353], [3.72, 5.012, -16.356], [3.725, 0.691, -16.357], [1.217, 4.986, -16.342], [4.974, 2.85, -16.311], [1.222, 0.702, -16.338], [2.495, 2.847, -16.333], [2.474, 1.38, -14.35], [4.969, 5.765, -14.328], [2.461, 5.73, -14.311], [3.719, 7.881, -14.296], [1.212, 7.894, -14.269], [3.736, 3.624, -14.235], [1.283, 3.562, -14.221], [4.938, 1.377, -14.212], [4.975, 2.844, -12.361], [2.487, 4.459, -12.126], [4.925, 8.49, -12.075], [0.768, 4.153, -11.243], [3.455, 2.912, -11.258], [0.89, 7.137, -11.251], [3.258, 8.595, -11.24], [0.732, 1.547, -11.238], [3.297, 5.817, -11.209], [2.51, 1.425, -10.363], [4.957, 5.768, -10.341], [2.472, 7.199, -10.068], [0.021, 2.869, -9.556], [1.731, 0.13, -9.026], [1.502, 5.758, -9.02], [1.788, 2.763, -8.993], [4.173, 7.055, -8.979], [4.01, 1.429, -8.952], [4.224, 4.434, -8.947], [0.011, 8.579, -8.177], [2.48, 4.371, -8.125], [4.98, 5.777, -7.546], [2.496, 1.418, -7.518], [0.972, 4.318, -6.747], [0.752, 1.318, -6.751], [0.764, 7.329, -6.741], [3.249, 3.006, -6.735], [3.48, 8.622, -6.732], [3.247, 5.625, -6.725], [-0.002, 2.878, -5.892], [2.494, 7.194, -5.897], [4.981, 0.003, -5.311], [2.494, 4.313, -5.297], [1.735, 8.508, -4.495], [4.227, 1.568, -4.49], [1.513, 2.875, -4.493], [4.232, 4.188, -4.489], [1.733, 5.884, -4.494], [4.007, 7.192, -4.491], [2.492, 1.439, -3.657], [0.0, 5.755, -3.657], [0.0, 2.878, -3.064], [2.492, 7.194, -3.064], [0.757, 4.445, -2.24], [3.249, 2.75, -2.24], [0.979, 1.439, -2.24], [3.249, 0.128, -2.24], [0.757, 7.066, -2.24], [3.471, 5.755, -2.24], [2.492, 4.316, -1.417], [0.0, 0.0, -1.417], [2.492, 1.439, -0.823], [0.0, 5.755, -0.823], [4.228, 1.311, 0.0], [1.736, 3.006, 0.0], [4.005, 4.316, 0.0], [1.736, 5.627, 0.0], [4.228, 7.322, 0.0], [1.513, 8.633, 0.0], [0.0, 2.878, 0.823], [2.492, 7.194, 0.823], [2.492, 4.316, 1.417], [4.984, 8.633, 1.417], [3.249, 5.884, 2.24], [0.757, 4.188, 2.24], [3.471, 2.878, 2.24], [0.757, 1.567, 2.24], [3.249, 8.505, 2.24], [0.979, 7.194, 2.24], [0.0, 5.755, 3.064], [2.492, 1.439, 3.064], [0.0, 2.878, 3.657], [2.492, 7.194, 3.657], [1.728, 2.747, 4.522], [4.233, 4.44, 4.522], [1.517, 5.763, 4.522], [4.22, 7.064, 4.522], [1.742, 0.123, 4.522], [4.009, 1.446, 4.522], [2.492, 4.316, 5.294], [4.985, 8.633, 5.294], [0.001, 5.756, 5.892], [2.493, 1.439, 5.892], [3.242, 2.998, 6.776], [0.977, 4.327, 6.776], [0.75, 7.314, 6.776], [3.469, 0.011, 6.776], [3.261, 5.625, 6.777], [0.769, 1.308, 6.777], [4.985, 2.878, 7.536], [2.493, 7.194, 7.536], [2.493, 4.316, 8.132], [4.986, 8.633, 8.132], [4.216, 4.176, 9.028], [1.512, 2.895, 9.028], [4.004, 7.212, 9.027], [1.755, 5.879, 9.028], [1.724, 8.492, 9.028], [4.247, 1.562, 9.028], [2.494, 1.439, 9.72], [0.002, 5.755, 9.72], [0.002, 2.878, 10.4], [2.495, 7.194, 10.4], [3.482, 5.754, 11.281], [3.249, 0.133, 11.281], [3.247, 2.742, 11.282], [0.757, 4.45, 11.281], [0.99, 1.437, 11.281], [0.755, 7.059, 11.282], [4.985, 8.632, 12.28], [2.493, 4.316, 12.28], [4.987, 5.754, 12.552], [2.495, 1.438, 12.552], [3.796, 0.759, 14.354], [1.304, 5.075, 14.354], [3.75, 4.968, 14.357], [4.925, 7.22, 14.358], [1.258, 0.651, 14.357], [2.433, 2.903, 14.358], [2.496, 7.193, 14.572], [0.004, 2.876, 14.572], [3.738, 7.938, 16.502], [3.723, 3.583, 16.501], [1.231, 7.899, 16.502], [0.026, 1.429, 16.502], [1.246, 3.621, 16.502], [2.518, 5.746, 16.502], [2.496, 1.44, 16.468], [0.004, 5.756, 16.467], [4.988, 0.001, 18.564], [2.495, 4.317, 18.563], [1.254, 2.165, 18.537], [2.487, 0.003, 18.536], [3.743, 2.152, 18.536], [3.747, 6.483, 18.536], [4.978, 4.319, 18.535], [1.252, 6.468, 18.536], [2.495, 7.196, 20.581], [4.988, 2.878, 20.58], [3.739, 0.718, 20.58], [4.993, 7.195, 20.582], [1.249, 0.723, 20.583], [1.245, 5.033, 20.581], [2.499, 2.877, 20.582], [3.738, 5.043, 20.58], [4.987, 5.758, 22.606], [2.495, 1.44, 22.612], [1.249, 7.919, 22.631], [2.488, 5.757, 22.624], [3.742, 7.915, 22.621], [3.743, 3.605, 22.62], [4.984, 1.438, 22.62], [1.252, 3.594, 22.626]]}, "structure_relaxed_in_r2scan": {"lattice_angstrom": [[4.984, 0.0, 0.0], [0.0, 8.633, 0.0], [0.013, -2.864, 41.026]], "species": ["Ge", "Ni", "Ni", "Ni", "Ni", "Ge", "Ni", "Ni", "Ge", "Ge", "Ni", "Ni", "Ni", "Ni", "Ni", "Ni", "Ge", "Ga", "Ga", "O", "O", "O", "O", "O", "O", "Ga", "Ga", "Ga", "Ga", "O", "O", "O", "O", "O", "O", "Ga", "Ga", "Ga", "Ga", "O", "O", "O", "O", "O", "O", "Ga", "Ga", "Ga", "Ga", "O", "O", "O", "O", "O", "O", "Ga", "Ga", "Ga", "Ga", "O", "O", "O", "O", "O", "O", "Ga", "Ga", "Ga", "Ga", "O", "O", "O", "O", "O", "O", "Ga", "Ga", "Ga", "Ga", "O", "O", "O", "O", "O", "O", "Ga", "Ga", "Ga", "Ga", "O", "O", "O", "O", "O", "O", "Ga", "Ga", "Ga", "Ga", "O", "O", "O", "O", "O", "O", "Ga", "Ga", "Ga", "Ga", "O", "O", "O", "O", "O", "O", "Ga", "Ga", "Ga", "Ga", "O", "O", "O", "O", "O", "O", "Ga", "Ga", "Ge", "Ge", "Ni", "Ni", "Ni", "Ni", "Ni", "Ni", "Ge", "Ge", "Ni", "Ni", "Ni", "Ni", "Ni", "Ni", "Ge", "Ge", "Ge", "Ge", "Ni", "Ni", "Ni", "Ni", "Ni", "Ni", "Ge", "Ge", "Ni", "Ni", "Ni", "Ni", "Ni", "Ni", "Ge", "Ge", "Ni", "Ni", "Ni", "Ni", "Ni", "Ni"], "cartesian_positions_angstrom": [[2.476, 7.171, -16.32], [4.981, 7.188, -16.362], [3.727, 5.011, -16.379], [3.735, 0.698, -16.381], [1.224, 4.986, -16.369], [4.977, 2.859, -16.269], [1.22, 0.713, -16.363], [2.5, 2.852, -16.354], [2.476, 1.377, -14.37], [4.975, 5.768, -14.352], [2.467, 5.72, -14.324], [3.72, 7.879, -14.288], [1.217, 7.891, -14.267], [3.731, 3.636, -14.221], [1.3, 3.568, -14.218], [4.938, 1.366, -14.207], [4.989, 2.852, -12.385], [2.504, 4.453, -12.123], [4.927, 8.495, -12.072], [0.769, 4.153, -11.204], [3.497, 2.898, -11.194], [0.881, 7.152, -11.199], [3.275, 8.591, -11.188], [0.751, 1.563, -11.212], [3.286, 5.802, -11.148], [2.514, 1.428, -10.346], [4.958, 5.764, -10.322], [2.474, 7.199, -10.056], [0.013, 2.872, -9.618], [1.736, 0.132, -8.988], [1.497, 5.761, -8.979], [1.771, 2.76, -8.956], [4.171, 7.051, -8.938], [4.015, 1.444, -8.908], [4.234, 4.424, -8.901], [0.009, 8.586, -8.181], [2.48, 4.364, -8.129], [4.98, 5.773, -7.542], [2.494, 1.419, -7.52], [0.974, 4.322, -6.707], [0.76, 1.313, -6.709], [0.754, 7.328, -6.709], [3.24, 2.999, -6.695], [3.474, 8.626, -6.7], [3.248, 5.625, -6.693], [-0.004, 2.876, -5.894], [2.49, 7.196, -5.899], [4.981, 0.004, -5.316], [2.492, 4.313, -5.303], [1.727, 8.505, -4.461], [4.23, 1.566, -4.46], [1.512, 2.881, -4.461], [4.226, 4.187, -4.461], [1.737, 5.88, -4.463], [4.007, 7.195, -4.465], [2.492, 1.439, -3.657], [0.0, 5.755, -3.657], [0.0, 2.878, -3.064], [2.492, 7.194, -3.064], [0.757, 4.445, -2.24], [3.249, 2.75, -2.24], [0.979, 1.439, -2.24], [3.249, 0.128, -2.24], [0.757, 7.066, -2.24], [3.471, 5.755, -2.24], [2.492, 4.316, -1.417], [0.0, 0.0, -1.417], [2.492, 1.439, -0.823], [0.0, 5.755, -0.823], [4.228, 1.311, 0.0], [1.736, 3.006, 0.0], [4.005, 4.316, 0.0], [1.736, 5.627, 0.0], [4.228, 7.322, 0.0], [1.513, 8.633, 0.0], [0.0, 2.878, 0.823], [2.492, 7.194, 0.823], [2.492, 4.316, 1.417], [4.984, 8.633, 1.417], [3.249, 5.884, 2.24], [0.757, 4.188, 2.24], [3.471, 2.878, 2.24], [0.757, 1.567, 2.24], [3.249, 8.505, 2.24], [0.979, 7.194, 2.24], [0.0, 5.755, 3.064], [2.492, 1.439, 3.064], [0.0, 2.878, 3.657], [2.492, 7.194, 3.657], [1.732, 2.75, 4.499], [4.23, 4.442, 4.499], [1.515, 5.758, 4.499], [4.224, 7.066, 4.499], [1.737, 0.125, 4.498], [4.007, 1.442, 4.499], [2.493, 4.317, 5.302], [4.984, 8.633, 5.302], [0.001, 5.755, 5.895], [2.492, 1.438, 5.894], [3.246, 3.003, 6.737], [0.979, 4.318, 6.736], [0.754, 7.321, 6.737], [3.471, 0.003, 6.737], [3.252, 5.627, 6.737], [0.759, 1.31, 6.737], [4.984, 2.878, 7.543], [2.492, 7.194, 7.543], [2.493, 4.317, 8.139], [4.985, 8.634, 8.14], [4.225, 4.182, 8.978], [1.511, 2.884, 8.976], [4.003, 7.201, 8.977], [1.743, 5.883, 8.978], [1.733, 8.499, 8.978], [4.235, 1.567, 8.978], [2.492, 1.44, 9.752], [0.001, 5.756, 9.752], [0.002, 2.878, 10.394], [2.493, 7.194, 10.393], [3.483, 5.757, 11.227], [3.243, 0.137, 11.227], [3.247, 2.739, 11.229], [0.751, 4.453, 11.228], [0.99, 1.44, 11.228], [0.754, 7.055, 11.227], [4.986, 8.633, 12.287], [2.494, 4.317, 12.287], [4.986, 5.755, 12.569], [2.494, 1.438, 12.569], [3.805, 0.761, 14.353], [1.312, 5.077, 14.353], [3.745, 4.96, 14.353], [4.92, 7.229, 14.35], [1.253, 0.644, 14.353], [2.428, 2.912, 14.351], [2.495, 7.193, 14.605], [0.003, 2.877, 14.604], [3.742, 7.95, 16.509], [3.712, 3.583, 16.51], [1.22, 7.899, 16.509], [0.032, 1.426, 16.513], [1.249, 3.633, 16.51], [2.523, 5.742, 16.513], [2.495, 1.441, 16.467], [0.002, 5.759, 16.465], [4.988, 0.001, 18.594], [2.496, 4.316, 18.594], [1.258, 2.174, 18.533], [2.48, 0.004, 18.528], [3.747, 2.148, 18.531], [3.751, 6.49, 18.531], [4.972, 4.322, 18.53], [1.256, 6.462, 18.531], [2.495, 7.196, 20.602], [4.987, 2.878, 20.598], [3.735, 0.714, 20.577], [4.997, 7.191, 20.584], [1.25, 0.727, 20.582], [1.241, 5.028, 20.582], [2.503, 2.875, 20.588], [3.738, 5.046, 20.581], [4.987, 5.756, 22.616], [2.496, 1.434, 22.628], [1.245, 7.924, 22.64], [2.484, 5.75, 22.633], [3.75, 7.914, 22.63], [3.744, 3.609, 22.635], [4.981, 1.432, 22.623], [1.256, 3.593, 22.64]]}}], "notes_on_the_results": {"notes": ["at electron barriers under 0.27 eV the Fermi level is inside r²SCAN's own conduction band, whose electrons may hold the barrier up", "the search could add or remove atoms at the chemical potentials given, as if from a reservoir, and the interface energy includes what that gained; had the two crystals been their only source, with pure elements left over, the same cells would give 1.75 J/m², or less if those elements reacted in turn"]}, "run_times": ["structure search with the learned potential PET-MAD, 3 runs (160 to 244 atoms): 538 to 1,175 s each on 16 vCPUs (AMD EPYC, Intel Xeon).", "r²SCAN relaxation in our DFT code, 2 runs (160 to 169 atoms): 514 to 579 s each on 16 vCPUs (AMD EPYC, Intel Xeon).", "r²SCAN single point in our DFT code (160 atoms): 981 s on 16 vCPUs (AMD EPYC).", "r²SCAN single point in our DFT code (169 atoms): 351 s on 16 vCPUs (Intel Xeon)."]}